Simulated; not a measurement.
{"material": "amorphous Ge₄₈Se₃₈Te₁₄", "nominal_atomic_percent": {"Ge": 48.0, "Se": 38.0, "Te": 14.0}, "how_its_cells_were_made": "A learned potential (a NEP) cooled 6 melts of about 100 atoms (starting temperature 1200 K) at 0.7 K/ps, under 0.3 GPa, and another, PET-MAD, annealed them. VASP, in r²SCAN+rVV10 without spin, then relaxed each glass's atoms and volume at 0 K. The melts were cooled under a load, which was chosen to bring six trial glasses near their measured densities. So fast a quench leaves more disorder than a real glass has, and the composition may really crystallise or unmix.", "cell": "Number 1 of 6. One cell's values scatter about the glass's.", "atoms_in_the_cell": {"Ge": 48, "Se": 38, "Te": 14}, "structure": {"method": "A learned potential's quench, last relaxed in r²SCAN+rVV10 by our DFT code.", "cubic_cell_side_angstrom": 14.032, "positions_angstrom": {"Ge": [[5.58, 8.38, 2.04], [0.73, 6.05, 6.91], [2.63, 6.73, 3.91], [8.82, 6.85, 6.37], [13.86, 1.21, 7.44], [9.11, 11.56, 4.93], [2.25, 9.39, 1.63], [2.02, 11.62, 9.97], [4.25, 5.1, 11.13], [12.71, 11.52, 5.41], [10.69, 1.61, 9.51], [1.63, 1.47, 10.42], [13.05, 5.01, 2.76], [1.83, 13.03, 0.15], [6.95, 7.39, 11.76], [11.21, 9.62, 7.4], [7.92, 10.73, 10.42], [11.59, 1.36, 11.93], [0.1, 6.12, 9.94], [7.95, 1.45, 3.44], [12.78, 13.16, 12.3], [11.0, 7.28, 0.16], [0.08, 3.6, 10.41], [7.41, 5.05, 9.38], [9.88, 0.35, 7.38], [10.4, 0.18, 1.59], [4.84, 6.32, 0.8], [12.86, 10.71, 1.05], [0.91, 3.84, 5.64], [5.67, 11.44, 9.43], [12.95, 0.07, 5.4], [5.17, 4.01, 3.06], [3.55, 13.06, 7.07], [11.93, 8.75, 11.24], [9.18, 9.03, 9.02], [8.08, 13.79, 12.92], [7.77, 9.5, 2.48], [7.66, 3.41, 6.15], [7.07, 11.97, 1.76], [7.35, 0.66, 9.94], [5.25, 5.99, 6.58], [4.52, 0.48, 1.56], [3.64, 9.46, 7.64], [11.32, 8.1, 4.04], [3.29, 2.42, 12.8], [6.35, 4.29, 0.61], [1.57, 13.32, 2.69], [9.46, 4.89, 2.65]], "Se": [[1.79, 11.23, 7.49], [1.06, 10.77, 13.69], [9.22, 12.25, 0.55], [3.83, 13.28, 3.47], [0.72, 0.68, 12.78], [11.03, 11.48, 3.56], [9.75, 1.6, 13.54], [4.01, 9.82, 10.14], [12.41, 3.59, 12.12], [7.42, 13.04, 4.11], [4.12, 13.28, 13.57], [10.75, 1.07, 5.26], [9.3, 4.91, 7.82], [12.74, 6.78, 8.07], [5.77, 3.84, 7.81], [5.79, 2.15, 4.52], [1.93, 2.31, 7.32], [0.03, 13.87, 9.38], [2.08, 4.56, 12.29], [9.66, 11.86, 7.25], [11.31, 4.38, 1.16], [7.82, 9.56, 4.9], [12.58, 13.3, 0.76], [5.45, 11.33, 7.02], [7.54, 0.66, 7.41], [2.47, 6.29, 1.55], [11.19, 9.8, 13.25], [4.53, 7.16, 12.57], [4.37, 10.03, 0.76], [5.62, 3.31, 12.47], [9.51, 7.7, 2.26], [8.7, 2.71, 10.32], [3.23, 4.69, 5.04], [10.06, 7.4, 10.59], [0.7, 7.57, 5.04], [7.07, 5.71, 4.87], [13.71, 7.34, 11.96], [6.82, 0.96, 1.23]], "Te": [[11.2, 5.39, 4.78], [9.44, 12.87, 10.65], [0.82, 11.12, 3.82], [4.39, 8.53, 4.38], [3.15, 2.7, 1.54], [0.25, 1.39, 3.53], [12.33, 3.23, 8.18], [12.59, 10.52, 9.51], [6.9, 7.91, 8.2], [7.17, 9.95, 12.74], [8.27, 5.71, 13.51], [13.08, 7.7, 1.95], [2.39, 6.86, 8.85], [4.09, 13.58, 9.84]]}}, "density": {"method": "The volume that VASP's r²SCAN+rVV10 gave after the learned potential's quench.", "known_error": "It was about 4% under the measured density in 32 chalcogenide glasses and films.", "g_per_cm3": 4.97}, "thermal_conductivity": {"method": "Calculated by the harmonic theory of Allen and Feldman, in r²SCAN+rVV10 without spin, by our plane-wave PAW DFT code. That relaxed the cell's atoms again at its volume, to 0.003 eV/Å, and found its force constants by perturbation theory, at 300 eV and Γ. They were interpolated to 4×4×4 wavevectors, with the long-ranged forces of the Born charges. A mode's diffusivity sums its couplings to the others by the heat flux, and we gave that sum's delta function a Gaussian's standard deviation of 0.39 meV, which is four spacings of the lower half of the modes. The modes have Bose–Einstein statistics, and the structure is frozen at every temperature. Anharmonicity, the long free paths of sound waves, any electrons' heat and a film's interfaces are left out.", "known_error": "It usually reads low, and it failed its check on changes. For about 35 chalcogenide glasses and films at room temperature, it gave a median of about 0.75 of the measured value, and 0.6 to 1.15 for eight in ten. Most bulk selenides read about 0.7, as did Ge₂Sb₂Te₅, the best-measured film, while one laboratory's films and two Te-rich glasses mostly read high. It followed the changes among bulk Ge–Ga–Se glasses, but among like tellurides it did worse than assuming none. Other temperatures are unchecked, and many such glasses soften or crystallise below 600 K.", "at_300_k_w_per_m_k": 0.174, "along_x_y_and_z_at_300_k_w_per_m_k": [0.169, 0.183, 0.171], "by_temperature_w_per_m_k": {"100 K": 0.157, "150 K": 0.167, "200 K": 0.171, "250 K": 0.173, "300 K": 0.174, "400 K": 0.175, "500 K": 0.176, "600 K": 0.176}}, "dielectric_response": {"method": "Perturbation theory in r²SCAN+rVV10 by our DFT code, on one shifted k-point, with the ions' part from the harmonic modes at Γ. One soft mode can dominate that part in a cell.", "known_error": "These weren't checked against measurements, and defect levels in a quenched cell's gap can inflate them. In 99 chalcogenide cells the electronic constant was a median 6% above that of a method in VASP, and the static one 9%. In this cell, the program warned that the k-points may be too few for this response.", "electronic_dielectric_constant": 13.0, "static_dielectric_constant": 26.6, "mean_born_charges_e": {"Ge": 2.16, "Se": -2.09, "Te": -1.72}}, "run_times": ["r²SCAN+rVV10 relaxation, perturbation theory with a field and Allen–Feldman sums in our DFT code (100 atoms): 924 s on 16 vCPUs (AMD EPYC)."]}